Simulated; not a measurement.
{"formula": "GdYO2(OH)2", "space_group": "Pm", "property": "orbital make-up of the electronic states", "method": {"name": "r²SCAN, with Löwdin's projections of the states", "program": "our DFT code", "known_error": "In our tests on 61 crystals, our DFT code and VASP agreed within 0.05 eV on a centre and 1 point on a share nine times in ten, but another choice of orbitals often changes a share by 10 to 60% of itself, and typically moves a centre by 0.1 eV, or by 0.3 for an early metal's d and 0.7 for a metal's p."}, "notes": ["Our DFT code projects the states on free atoms' orbitals, made orthogonal by Löwdin's method, and our own script averages over energy, so counts and shares are approximate.", "A shell's centre is the mean energy of the middle 80% of its filled states, over all its element's atoms, and its marks are the means around their 10% and 90% points. Its count includes its share of the bonds, so a formally empty shell has one too.", "What a shell has below the lowest energy that is counted, as in the 2s bands of N, O and F, is left out, so its count can be short.", "r²SCAN puts Gd's filled 4f states about 3 eV too high, and its empty ones too low.", "Energies are from the valence-band top, and states are counted down to −12 eV. A shell may have gaps between its marks, so its centre is a mean and needn't be a level. Weight in a distant band can pull a mark far out, and the centre too.", "The shares of the highest filled and the lowest empty state are means over any states that are degenerate with them. Those within 0.3 eV can differ, since a flatter band nearby can outweigh that state.", "The d shells of Gd and Y are wide enough to take in part of the neighbours' states, so their weight in the filled states can be too high.", "These states are calculated without spin–orbit coupling, which would split Gd 4f.", "The remaining notes are on the crystal's structure and ground state.", "The gap in r²SCAN is typically 20 to 30% too narrow, by our tests.", "r²SCAN can choose the wrong magnetic order, or give one to a crystal that really has none."], "caution": "Some of these results are doubtful; see the notes after them.", "values": {"filled_shells": {"Gd 5d": {"electrons_per_atom": 1.2, "centre_eV": -2.27, "lower_mark_eV": -4.5, "upper_mark_eV": -1.0}, "Gd 4f": {"electrons_per_atom": 7.1, "centre_eV": -1.98, "lower_mark_eV": -2.4, "upper_mark_eV": -1.2}, "Y 4d": {"electrons_per_atom": 1.2, "centre_eV": -2.24, "lower_mark_eV": -4.4, "upper_mark_eV": -1.0}, "O 2p": {"electrons_per_atom": 4.9, "centre_eV": -2.09, "lower_mark_eV": -5.1, "upper_mark_eV": -0.6}, "H 1s": {"electrons_per_atom": 0.3, "centre_eV": -5.81, "lower_mark_eV": -6.3, "upper_mark_eV": -4.5}}, "shares_within_0.3_eV_of_the_valence_band_top_percent": {"O 2p": 87, "Gd 4f": 7, "Gd 5d": 2, "Y 4d": 2, "the rest": 3}, "shares_within_0.3_eV_of_the_conduction_band_bottom_percent": {"Gd 4f": 33, "H 1s": 11, "O 2p": 5, "Gd 5d": 5, "Y 4d": 5, "the rest": 41}, "shares_of_the_highest_filled_state_percent": {"O 2p": 89, "Gd 4f": 5, "Gd 5d": 2, "Y 4d": 1, "the rest": 2}, "shares_of_the_lowest_empty_state_percent": {"Gd 4f": 15, "H 1s": 15, "O 2p": 3, "Y 4d": 1, "Gd 5d": 1, "the rest": 64}}, "structure": {"cell": {"a": 4.323, "b": 3.674, "c": 6.025, "beta": 108.84}, "sites": [["Gd", "1a", 0, 0, 0], ["Y", "1b", 0.3354, 0.5, 0.621], ["O", "1a", 0.4221, 0, 0.3767], ["O", "1a", 0.4301, 0, 0.8554], ["O", "1b", 0.8997, 0.5, 0.7577], ["O", "1b", 0.9186, 0.5, 0.2537], ["H", "1a", 0.6519, 0, 0.3964], ["H", "1b", 0.6922, 0.5, 0.2444]], "relaxed_in": "r²SCAN", "starting_structure": "a calculated one from the Open Quantum Materials Database"}, "ground_state": {"method": "r²SCAN", "program": "our DFT code", "energy_above_hull_meV_per_atom": 1, "magnetic_order": "antiferromagnetic"}, "notes_on_the_results": {"notes": ["The rest of the states lies in shells that aren't named, such as most elements' outer s, or in no orbital, as between the atoms. At the conduction-band bottom it is so large that the named shells are a poor description. Most metals' empty p shells aren't projected on, so their neighbours' counts and shares take in part of that weight."]}, "run_times": {"this_property": ["Our DFT code, r²SCAN single point with density of states (16 atoms, 5×5×5 k-mesh, 10×10×10 k-mesh for the density of states, spin-polarised): 68 s on 16 vCPUs (AMD EPYC)."]}}